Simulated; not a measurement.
{"formula": "Sc12NiIn3", "space_group": "P4/mmm", "property": "electric field gradients and quadrupole couplings", "method": {"name": "r²SCAN", "program": "our DFT code", "known_error": "In our tests on 74 crystals, none a known magnet or with a U, 83 quadrupole couplings lay typically 10% from the measured ones, but small ones can be far off, and in four salts with nearly degenerate d orbitals Fe's Mössbauer splittings were mostly 1.6 to 3 times too large."}, "notes": ["The gradients are for atoms at rest. Vzz is the tensor's principal value of largest size. A coupling is the size of eQVzz/h, for the isotope's tabulated quadrupole moment Q (Stone, IAEA, INDC(NDS)-0833, 2021). A site's number counts its element's sites in the structure's order.", "Spin–orbit coupling is left out, which can move the gradients at and beside In. In our tests it moved some heavy elements' by next to nothing, and Bi's in Bi₂Se₃ by over half.", "The gradient at Ni is less sure than the known error says. In our repeats of gradients over 0.3 × 10²¹ V/m² that passed our other checks, our DFT code's and VASP's sizes differed by over a quarter at 17 of 48 sites of Ni and 12 of 44 of Ir, against 4% of all others.", "The gradients are those of the magnetic state, whose order, uneven filling of the orbitals or slight distortion can give a site a gradient or an asymmetry that the structure's symmetry forbids. Where it makes a site's atoms differ, the largest is given. An NQR line leaves out the hyperfine field of that order, which would split it.", "The remaining notes are on the crystal's structure and ground state.", "r²SCAN can give a metal moments that are too large, or that the real one lacks, and can choose the wrong order."], "caution": "Some of these results are doubtful; see the notes after them.", "structure": {"cell": {"a": 4.518, "c": 17.436}, "sites": [["Sc", "1a", 0, 0, 0], ["Sc", "1b", 0, 0, 0.5], ["Sc", "2g", 0, 0, 0.2396], ["Sc", "4i", 0, 0.5, 0.1084], ["Sc", "4i", 0, 0.5, 0.3701], ["Ni", "1c", 0.5, 0.5, 0], ["In", "1d", 0.5, 0.5, 0.5], ["In", "2h", 0.5, 0.5, 0.2404]], "relaxed_in": "r²SCAN", "starting_structure": "a calculated one from the Alexandria database"}, "values": {"sites": {"Sc1": {"Vzz_1e21_V_per_m2": 1.89, "asymmetry": 0.0, "isotope": "45Sc", "quadrupole_coupling_size_MHz": 10.1, "highest_NQR_line_MHz": 2.15}, "Sc2": {"Vzz_1e21_V_per_m2": -1.42, "asymmetry": 0.0, "isotope": "45Sc", "quadrupole_coupling_size_MHz": 7.56, "highest_NQR_line_MHz": 1.62}, "Sc3": {"Vzz_1e21_V_per_m2": -1.4, "asymmetry": 0.0, "isotope": "45Sc", "quadrupole_coupling_size_MHz": 7.42, "highest_NQR_line_MHz": 1.59}, "Sc4": {"Vzz_1e21_V_per_m2": 1.19, "asymmetry": 0.88, "isotope": "45Sc", "quadrupole_coupling_size_MHz": 6.33, "highest_NQR_line_MHz": 1.24}, "Sc5": {"Vzz_1e21_V_per_m2": -1.48, "asymmetry": 0.0, "isotope": "45Sc", "quadrupole_coupling_size_MHz": 7.86, "highest_NQR_line_MHz": 1.68}, "Ni": {"Vzz_1e21_V_per_m2": 0.88, "asymmetry": 0.0, "isotope": "61Ni", "quadrupole_coupling_size_MHz": 3.43, "highest_NQR_line_MHz": 1.72}, "In1": {"Vzz_1e21_V_per_m2": -0.02}, "In2": {"Vzz_1e21_V_per_m2": 0.59, "asymmetry": 0.0, "Vzz_axis": "along c", "isotope": "115In", "quadrupole_coupling_size_MHz": 11.0, "highest_NQR_line_MHz": 1.83}}}, "ground_state": {"method": "r²SCAN", "program": "our DFT code", "energy_above_hull_meV_per_atom": 85, "magnetic_order": "ferromagnetic", "kind_of_order_is_decided_in_this_method": false}, "notes_on_the_results": {"notes": ["At In1, a coarser mesh of k-points changes the gradient by 80%.", "By Löwdin's projections, In1's p orbital along the axis of Vzz holds 1.02 electrons, and the two across it 1.02 each on average; In2's p orbital along the axis of Vzz holds 1.03 electrons, and the two across it 1.02 each on average. These counts move charge from anions to cations, so they compare only between sites with like neighbours, and to about 0.03 electron. In our tests an imbalance of under 0.2 electron followed the gradient poorly.", "At Sc1, Sc2, Sc3, Sc4, Sc5 and Ni, a coarser mesh of k-points may change the gradient by up to a quarter, or by 0.04 × 10²¹ V/m² where it is small.", "At In1 the asymmetry comes out as 0.00, with Vzz along c, and 115In's coupling and highest NQR line as 0.458 and 0.076 MHz. Only Vzz is given as a value, and it shows only that the gradient is near zero, since in a metal so small a one may be mostly the k-mesh's noise.", "Where the asymmetry is near 1, Vzz's sign and axis say little.", "The remaining notes are on the crystal's structure and ground state.", "The magnetic order is undecided, since the lowest states are too close to rank with confidence."]}, "run_times": {"this_property": ["Our DFT code, r²SCAN single point with electric field gradients, 2 runs (16 atoms, spin-polarised): 94 s (256 k-points) and 2.6 min (588 k-points) on 16 vCPUs (Intel Xeon).", "Our DFT code, r²SCAN single point (16 atoms, 256 k-points, spin-polarised): 2.1 min on 16 vCPUs (Intel Xeon).", "Together these used 1.7 vCPU-hours."]}}